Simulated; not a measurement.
{"formula": "CsCuNpSe3", "space_group": "Cmcm", "property": "refractive index and optical absorption", "method": {"name": "r²SCAN+rVV10 by independent particles, moved to HSE06's gap, without excitons, local fields, phonons or spin–orbit coupling", "program": "dft", "known_error": "We have no test on magnets, and in our tests on 54 other crystals with direct gaps over 1.2 eV, it missed the refractive index measured below the gap by 3% on average."}, "notes": ["In a magnet one shift for all transitions is crude, and those within an ion's own shell, which colour many such crystals, are missing. With Np, spin–orbit coupling could lower the edge by anything from almost nothing to about 1.2 eV, and no value from this spectrum is corrected for that. If p, d or f levels of Np form a band edge, spin–orbit coupling mixes them, which can brighten a weak or forbidden transition, though not one that parity forbids, and can shrink the spread between polarisations. r²SCAN+rVV10 misplaces the f levels of Np, so the transitions from or to them are unreliable.", "Spin–orbit coupling, which is left out, splits a partly filled f shell, and may change the gap and this spectrum markedly.", "The onsets share the error of HSE06's gap. We have no test on such magnets, and in our tests on four magnetic dioxides of actinides HSE06 missed the measured gap by 0.3 eV on average.", "Coordinates of k are in the reciprocal axes of the conventional cell.", "The remaining notes are on the crystal's structure and ground state.", "A partly filled 5f shell has several states in r²SCAN, and a calculation can end in one that is up to 0.1 eV per atom above the lowest, with another gap and another ranking of the magnetic orders.", "The ground state's moments on neptunium are the spins alone, without the orbital moments that spin–orbit coupling brings. The real moments on neptunium, and their order, may be quite different, or they may vanish.", "r²SCAN puts the filled 5f levels of neptunium too high and the empty ones too low, so the real gap may be much wider than r²SCAN's.", "r²SCAN+rVV10 can choose the wrong magnetic order, or give one to a crystal that really has none."], "caution": "Some of these results are doubtful; see the notes after them.", "structure": {"cell": {"a": 4.121, "b": 15.676, "c": 10.689}, "sites": [["Cs", "4c", 0, 0.2586, 0.25], ["Cu", "4c", 0, 0.5349, 0.25], ["Np", "4a", 0, 0, 0], ["Se", "4c", 0, 0.9453, 0.25], ["Se", "8f", 0, 0.3821, 0.5589]], "relaxed_in": "r²SCAN+rVV10", "starting_structure": "a calculated one from the Open Quantum Materials Database"}, "values": {"refractive_index_at_long_wavelengths": 2.5, "electronic_permittivity": 6.23, "refractive_index_at_589_nm": 2.94, "refractive_index_at_589_nm_by_polarisation": {"along a": 3.14, "along b": 2.47, "along c": 3.15}, "birefringence_at_long_wavelengths": 0.339, "birefringence_at_589_nm": 0.683, "abbe_number": null, "onset_of_direct_absorption_at_1_per_μm_eV": 2.16, "onset_above_band_gap_eV": 0.33, "onset_of_direct_absorption_at_10_per_μm_eV": 2.32, "direct_absorption_at_589_nm_per_μm": 0.61, "efficiency_of_an_ideal_solar_cell_0.5_μm_thick_by_direct_absorption_percent": 16.7}, "ground_state": {"method": "r²SCAN+rVV10", "program": "dft", "energy_above_hull_meV_per_atom": 0, "magnetic_order": "antiferromagnetic"}, "notes_on_the_results": {"notes": ["Every transition is moved up by 1.01 eV, which makes the least direct gap 2.02 eV, as in HSE06. The band gap in HSE06 is 1.83 eV, and without phonons nothing is absorbed between the two.", "The transition across r²SCAN+rVV10's least direct gap, at the zone-boundary point k = (0.5, 0.5, 0), is forbidden or nearly so: its Kane energy 2|p|²/m is under 0.01 eV. No transition at that point up to 3.0 eV higher has a mean Kane energy of 1 eV.", "Some polarisation reaches 1 per μm at 2.12 eV, and at 2.23 eV all of them do, a spread of 0.12 eV. By axis, it is first reached at 2.12 eV along a, 2.23 eV along b and 2.15 eV along c.", "Up to 9 eV, the mean ε₂, smoothed by 0.1 eV, has peaks of 4.0 at 2.9 eV, 4.3 at 3.5 eV and 5.9 at 5.7 eV.", "Light of 589 nm lies above the direct gap, so the index there is the real part of a complex one, which we haven't tested and which can change fast with the wavelength. The mean index rises by 0.2809 from 656 to 486 nm, for an Abbe number of 6.9, which doesn't count, since the crystal absorbs at or near those wavelengths.", "Sunlight (AM1.5G) offers 18.9 mA/cm² above the band gap of 1.83 eV, of which a film 500 nm thick on a mirror, with no reflection at its front, absorbs 12.0 by direct transitions. With only the radiative loss of a perfect absorber with that gap, a film's efficiency would be 16.7%."]}, "run_times": {"this_property": ["HSE06 single point with band energies, 2 runs (12 atoms, 24 k-points, bands at 6 k-points, spin-polarised): 11 to 22 min each on 16 vCPUs (Intel Xeon).", "PBEsol+U single point, 2 runs (12 atoms, 10 k-points, spin-polarised): 52 s to 4.3 min each on 4 vCPUs (Intel Xeon).", "PBEsol+U search for the lowest filling of the orbitals (12 atoms, 10 k-points, spin-polarised, light settings): 6.5 min on 4 vCPUs (Intel Xeon).", "r²SCAN+rVV10 single point with independent-particle optics, 2 runs (12 atoms, 120 k-points, spin-polarised): 2.8 min (1 k-point for the optics, 44 empty bands) and 28 min (86 empty bands, k·p interpolation between the k-points) on 16 vCPUs (Intel Xeon).", "Together these used 18 vCPU-hours."]}}